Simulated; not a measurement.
{"formula": "FeMoF5", "space_group": "C2/c", "property": "magnetic ordering temperature, exchange couplings and magnons", "method": {"name": "r²SCAN+U (U = 2.5 eV on Fe and 2.7 eV on Mo) fit to collinear orders' energies, with a classical Monte Carlo", "program": "The DFT code and UppASD 6.0.2", "known_error": "On oxides and fluorides with a U it was mostly too low, and came within a quarter of the measured ordering temperature for 7 of 9 in our first test but only 1 of 11 in a second, where it gave 0.1 to 2 times the measured one, and it was far too high for a ferromagnetic iodide."}, "notes": ["The couplings are from the energies of collinear orders, with the relaxed crystal held. 23 runs were made, in cells of up to 28 atoms. The k-meshes have 24 to 48 points.", "In a ferrimagnet the Curie–Weiss temperature describes only the susceptibility far above the transition, and says little about the transition itself.", "The Curie–Weiss temperature is much rougher than an ordering temperature, and can have the wrong sign where couplings compete.", "A coupling's neighbours are the number of such pairs that an atom of its first site has, on average.", "With a U the couplings and magnons may still be too strong. Classical spins order too low, which can hide that in the temperature.", "The remaining notes are on the crystal's structure and ground state.", "The gap in r²SCAN+U may be too narrow, but a U on Mo or W can also open a gap in a crystal that is really a metal.", "r²SCAN+U can choose the wrong magnetic order, or give one to a crystal that really has none."], "structure": {"cell": {"a": 8.738, "b": 6.626, "c": 7.745, "beta": 115.49}, "sites": [["Fe", "4e", 0, 0.4954, 0.25], ["Mo", "4a", 0, 0, 0], ["F", "4e", 0, 0.1063, 0.25], ["F", "8f", 0.0197, 0.3049, 0.9648], ["F", "8f", 0.2427, 0.4574, 0.36]], "relaxed_in": "r²SCAN+U (U = 2.5 eV on Fe and 2.7 eV on Mo)", "starting_structure": "a calculated one from the Alexandria database"}, "values": {"curie_temperature_K": 45, "mean_field_temperature_K": 73, "curie_weiss_temperature_K": -81, "model_keeps_the_order": true, "magnon_bandwidth_meV": 14, "spin_wave_stiffness_meV_Å2": 110, "exchange_stiffness_pJ_per_m": 0.43, "mean_spins_with_what_they_induce_μB": {"Fe": 4.0, "Mo": 3.0}, "chief_couplings": [{"pair": "Fe–Mo", "distance_Å": 3.81, "neighbours": 2, "spins": "opposed", "J_meV": -0.95}, {"pair": "Fe–Mo", "distance_Å": 3.86, "neighbours": 2, "spins": "opposed", "J_meV": -3.67}, {"pair": "Fe–Mo", "distance_Å": 3.94, "neighbours": 2, "spins": "opposed", "J_meV": -5.48}, {"pair": "Fe–Mo", "distance_Å": 5.57, "neighbours": 2, "spins": "opposed", "J_meV": -0.06}, {"pair": "Fe–Fe", "distance_Å": 3.87, "neighbours": 2, "spins": "parallel", "J_meV": -0.57}, {"pair": "Mo–Mo", "distance_Å": 3.87, "neighbours": 2, "spins": "parallel", "J_meV": -1.18}, {"pair": "Mo–Mo", "distance_Å": 5.48, "neighbours": 2, "spins": "parallel", "J_meV": 0.08}, {"pair": "Mo–Mo", "distance_Å": 5.52, "neighbours": 4, "spins": "parallel", "J_meV": 0.06}, {"pair": "Mo–Mo", "distance_Å": 6.63, "neighbours": 2, "spins": "parallel", "J_meV": 0.17}]}, "ground_state": {"method": "r²SCAN+U", "program": "dft", "energy_above_hull_meV_per_atom": 61, "magnetic_order": "ferrimagnetic"}, "notes_on_the_results": {"notes": ["They are fitted to E = −Σ J e·e over pairs of unit vectors, so a positive J favours parallel spins. There are 16 couplings, out to 6.7 Å, which take in those of longer bonds. Of the couplings, 7 are too small to tell from none, and taken as none. The fit misses the energies by 0.04 meV per spin, where those energies span 20 meV per spin.", "All of one atom's couplings add up to: Fe +19.2, Mo +18.7 meV. In such a sum each counts as positive where it favours this order. In the model, parallel spins lie 20 meV per spin above this order, with the structure held.", "In the model this order is stable against every small turn, so no spiral, canting or other order lies lower.", "The magnons are from linear spin-wave theory without anisotropy. Their stiffness is the geometric mean of three principal values that run from 22 to 340 meV Å².", "With the same couplings, quantum spins that all had one S would have mean-field and Curie–Weiss temperatures (S + 1)/S times as large as these classical ones. But the model's moments differ in size, and if the real spins do too, no such factor holds."]}, "run_times": {"this_property": ["r²SCAN+U single point, 3 runs (14 atoms, 48 k-points, spin-polarised): 11 to 34 s each on 4 vCPUs (AMD EPYC), summing to 64 s.", "r²SCAN+U single point, 20 runs (28 atoms, spin-polarised): from 8 s (24 k-points) to 30 s (30 k-points) on 16 vCPUs (AMD EPYC), summing to 5.5 min.", "UppASD, classical Heisenberg Monte Carlo temperature scan with the model's ground state and spin waves (4 spins and 28 couplings per cell, supercells of some thousands of spins): 33 s on 16 vCPUs (AMD EPYC).", "Together these used 1.7 vCPU-hours."]}}